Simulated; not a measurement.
{"defect": "La in place of Al", "place": "9.5 Å from the electrode's outer plane at interface 1, in the amorphous Al₂O₃", "stack": "amorphous Al₂O₃ between W(110) electrodes with 6.2 more O per nm²", "series": ["La in place of the oxide's cation, in a stack of amorphous Al₂O₃ between W(110) electrodes with 6.2 more O per nm², by its depth", "Impurities in place of the oxide's cation in the middle of the oxide, in a stack of amorphous Al₂O₃ between W(110) electrodes with 6.2 more O per nm², by the element", "La in place of the oxide's cation in the middle of the oxide, for amorphous Al₂O₃ between electrodes, by the electrode"], "model": "The clean cell has 259 atoms and an area of 114 Å², with sides of 10.4 and 11.0 Å. It repeats the electrode and the oxide with no vacuum, so it's a shorted capacitor with two interfaces, whose outer planes of metal are 19.1 Å apart. The electrode is 5 atomic planes of bcc W(110). It has r²SCAN's lattice. The oxide has 7 O atoms beyond its formula for each interface. So thin a glass lies partly in layers along the electrodes. The learned potential PET-MAD melted the oxide and cooled it over 19 ps to its bulk's density, with springs that kept the electrode whole and the layers from mixing. r²SCAN took the lowest of 3 such stacks, tried 14 local disturbances on it (none of the last round lowered it by over 0.06 eV), and relaxed its atoms and period. It is one model, and a real interface has many structures. A barrier comes from a straight line through the oxide's inner potentials, extended towards the metal, though in a glass they can bend. ", "method": "Plane-wave PAW DFT, with waves that fade out about a cutoff of 510 eV and end at 561, a shifted 2×2×1 k-mesh and 0.2 eV of Gaussian smearing, extrapolated to none. The meta-GGA r²SCAN and the screened hybrid HSE06 each relaxed all the atoms, and the meta-GGA LAK is a single point on r²SCAN's structures. Each functional's last run had a search for lower electronic states, and a free spin unless a note says otherwise. A hybrid gives the oxide the widest gap of these, and is the least suited to the metal. The learned potential PET-MAD relaxed 25 starts at this site. r²SCAN relaxed 3 of the resulting forms, and then the lowest with its ions moved as for a higher and a lower charge. HSE06 began from r²SCAN's lowest, from any near rival of another charge, and with those moves if a level lay near the Fermi level. Before r²SCAN's lowest form was chosen, another learned potential relaxed 64 distortions of the best so far, and r²SCAN relaxed 1 of the new forms that it gave. The lattice is the clean stack's. Every formation energy includes r²SCAN's step to a 4×4×1 mesh, which is +0.02 eV. The oxide's band edges are its bulk's in the same functional, lined up by the potential at its inner atoms. A glass's lie in the tails of its bands. The cell is neutral, so any charge on the defect comes from the electrodes, whose Fermi level sets it. Every value is for this cell's 8.8 × 10¹³ defects per cm², with no correction to a lone defect. Inside the oxide that density favours smaller charges, lowers a positive defect's levels and raises a negative one's. No value has vibrations or temperature.", "known_errors": "Against 10 measured barriers for electrons, in stacks with stoichiometric interfaces, HSE06 was 1.34 eV off on average (42% of their size), mostly too low. That failed our check, as it did no better between like cases than predicting no change. Against 8 measured barriers for electrons, in stacks with oxidised interfaces, HSE06 was 0.80 eV off on average (25% of their size), mostly too low. That failed our check, as it did no better between like cases than predicting no change. A defect's shift of the barrier had the measured sign in 9 of 9 cases in HSE06, as a median over sites, though 7 of those medians were under 0.1 eV. No formation energy or size of a shift was checked. Where this model's barriers differ from a real gate's, a defect inside the oxide can take another charge there, and its energy differs by about its charge times that. In r²SCAN, doubling the cell's area (at one k-point) lowered the formation energies of charged defects inside the oxide by 0.07 to 0.21 eV in HfO₂ (four cases, averaging 3.5% of their mean size) and by 0.4 to 0.5 eV in SiO₂ (three, 23%). It moved two in amorphous Al₂O₃ by −0.1 and +0.7 eV, the second of which had rebuilt the small cell's glass, and two at an interface by up to 0.06 eV. A harder search, from other random starts, agreed within 0.02 eV in 22 of 23 sampled cases, and lowered one O vacancy in a glass by 1.4 eV (23%). Both used only PET-MAD. Further starts from another learned potential lowered 5 of 50 cases by over 0.1 eV, by a median of 0.4 eV (19%) and up to 4.8, and the method says whether this case had those. No search annealed, so a lower form can still be missed, above all in a glass.", "notes": ["In HSE06 and r²SCAN the bonding also changed over 5 Å from the defect (O191–Al196, W77–O86 and Al165–O228), which is particular to this model, and the bands' shifts include that dipole. Atoms there moved by up to 1.1 Å, so in another cell the energy could differ by half an eV or more.", "In HSE06, LAK and r²SCAN the program warned that some Bader basins are unstable, as they can be in a metal, so those atoms' charges are less sure."], "conventions": "A formation energy exchanges atoms with double hcp La and fcc Al. A solid element has its r²SCAN structure and no spin, and a hybrid's energy for a metal is a doubtful zero. Edges and peaks count from the Fermi level, and the near atoms' places from the defect, with z rising through the oxide from interface 1 to 2. The barrier runs from the Fermi level to the oxide's conduction edge, and HSE06's is for its own relaxed stack. The bands' shift fades towards a far electrode because the two are shorted. A peak is one in the density of Kohn–Sham states on the oxide's atoms near the defect, between −5 and +2.8 eV, and isn't a charge transition level. An orbital of both spins that lay wholly on those atoms would count as two states. The defect's charge state counts from the clean site, and is inferred from the count of electrons, the spin and the electrode's gain of Bader electrons, where those agree. Other charge states are given if they were found within 0.7 eV in r²SCAN, or 0.35 in HSE06. The electrode's gain is a tenth to four fifths of the charge, since the oxide's polarisation offsets part of it, and its outer layer can take part.", "the_site_in_the_clean_stack_in_r²SCAN": [{"atom": "Al142", "bonds_angstrom": ["O 1.77", "O 1.83", "O 1.88", "O 1.91", "O 1.91"], "bader_charge": 2.59}], "inferred_charge_state": {"HSE06": "0", "LAK": "0", "r²SCAN": "0"}, "electron_barrier_of_the_clean_interface_eV": {"HSE06": 1.33, "LAK": 1.11, "r²SCAN": 1.11}, "agreement_of_the_functionals": {"formation_energy": "the same sign in all, with a spread of 0.26 eV, or 28% of its mean size"}, "relaxed_structure": {"HSE06": {"bonds_angstrom": {"La260": {"O230": 2.21, "O209": 2.35, "O207": 2.45, "O132": 2.49, "O140": 2.5, "O199": 2.68, "O109": 2.88}}, "new_bonds_between_host_atoms_angstrom": {"Al126–O228": 1.98, "O191–Al196": 2.26, "Al197–O202": 1.95}, "broken_bonds_angstrom": {"W77–O86": 3.06, "Al165–O228": 2.9, "O175–Al197": 3.86, "Al186–O202": 3.36}, "largest_move_of_a_host_atom_angstrom": {"within 5 Å": 1.27, "beyond": 1.1}, "near_atoms_angstrom": {"La260": [0.0, 0.0, 0.0], "O230": [-1.04, -0.72, 1.81], "O209": [1.43, 1.47, 1.15], "O207": [-1.89, 0.67, -1.4], "O132": [1.49, 1.18, -1.61], "O140": [-1.52, 1.72, 0.98], "O199": [-1.47, -2.03, -0.95], "O109": [1.43, -2.01, 1.48], "Al218": [-1.79, -0.89, -2.2], "Al192": [2.03, 2.34, -0.32], "Al135": [-0.23, -2.18, 2.25], "O139": [-0.23, -0.75, -3.21], "Al238": [-2.01, 0.62, 2.59], "Al186": [-2.93, 1.61, -0.19], "Al126": [0.87, 0.73, -3.33], "Al173": [-0.74, 3.38, 1.15], "O231": [0.69, 3.69, 0.14]}}, "r²SCAN": {"bonds_angstrom": {"La260": {"O230": 2.22, "O209": 2.35, "O207": 2.46, "O132": 2.48, "O140": 2.53, "O199": 2.69, "O109": 2.85}}, "new_bonds_between_host_atoms_angstrom": {"Al126–O228": 1.97, "O133–Al215": 2.27, "O191–Al196": 2.23, "Al197–O202": 1.95}, "broken_bonds_angstrom": {"W77–O86": 3.03, "Al105–O169": 2.36, "Al165–O228": 2.89, "O175–Al197": 3.85, "Al186–O202": 3.34}, "largest_move_of_a_host_atom_angstrom": {"within 5 Å": 1.28, "beyond": 1.09}}}, "other_minima_without_the_electronic_search": {"r²SCAN": [{"eV_higher": 1.0, "bonded_to": "seven O"}]}, "electrons": {"HSE06": {"oxide_edges_nearest_the_defect_in_the_clean_stack_eV": {"valence": -4.02, "conduction": 1.41}, "those_edges_as_the_layer_of_defects_shifts_them_eV": {"valence": -3.81, "conduction": 1.62}, "peaks_that_it_adds_in_that_gap": "none found", "bader_electrons_gained_by_the_electrode": 0.01, "bader_charges": {"La260": 2.2, "O230": -1.6, "O209": -1.63, "O207": -1.64, "O132": -1.69, "O140": -1.68, "O199": -1.67}, "their_changes_from_the_clean_stack": {"O230": 0.11, "O209": 0.08, "O207": 0.07, "O132": 0.05, "O140": 0.05, "O199": 0.02}, "spin_on_the_near_atoms_muB": 0.0, "shift_of_the_oxide's_bands_eV_by_distance_from_that_interface": {"4 Å": 0.03, "6 Å": 0.09, "10 Å": 0.21, "13 Å": 0.09, "15 Å": 0.03}}, "LAK": {"oxide_edges_nearest_the_defect_in_the_clean_stack_eV": {"valence": -3.3, "conduction": 1.18}, "those_edges_as_the_layer_of_defects_shifts_them_eV": {"valence": -3.08, "conduction": 1.4}, "peaks_that_it_adds_in_that_gap": "none found", "bader_electrons_gained_by_the_electrode": 0.0, "bader_charges": {"La260": 2.18, "O230": -1.6, "O209": -1.64, "O207": -1.64, "O132": -1.69, "O140": -1.69, "O199": -1.68}, "their_changes_from_the_clean_stack": {"O230": 0.12, "O209": 0.09, "O207": 0.08, "O132": 0.06, "O140": 0.05, "O199": 0.03}, "spin_on_the_near_atoms_muB": 0.0, "shift_of_the_oxide's_bands_eV_by_distance_from_that_interface": {"4 Å": 0.05, "6 Å": 0.1, "10 Å": 0.22, "13 Å": 0.08, "15 Å": 0.01}}, "r²SCAN": {"oxide_edges_nearest_the_defect_in_the_clean_stack_eV": {"valence": -3.2, "conduction": 1.18}, "those_edges_as_the_layer_of_defects_shifts_them_eV": {"valence": -2.98, "conduction": 1.39}, "peaks_that_it_adds_in_that_gap": "none found", "bader_electrons_gained_by_the_electrode": 0.01, "bader_charges": {"La260": 2.15, "O230": -1.59, "O209": -1.62, "O207": -1.63, "O132": -1.69, "O140": -1.69, "O199": -1.67}, "their_changes_from_the_clean_stack": {"O230": 0.13, "O209": 0.09, "O207": 0.08, "O132": 0.06, "O140": 0.05, "O199": 0.03}, "spin_on_the_near_atoms_muB": 0.0, "shift_of_the_oxide's_bands_eV_by_distance_from_that_interface": {"4 Å": 0.05, "6 Å": 0.1, "10 Å": 0.22, "13 Å": 0.09, "15 Å": 0.01}}}, "run_times": ["search of the defect's forms with the learned potential PET-MAD (259 atoms): 287 s on 16 vCPUs (AMD EPYC).", "relaxation with r²SCAN, 2 runs (259 atoms): 66 to 773 s each on 16 vCPUs (AMD EPYC, Intel Xeon 6975P-C).", "single point with r²SCAN, 4 runs (259 atoms): 133 to 1,076 s each on 32 vCPUs (AMD EPYC, Intel Xeon).", "relaxation with r²SCAN, 6 runs (259 atoms): 454 to 1,006 s each on 32 vCPUs (AMD EPYC 9755, Intel Xeon).", "relaxations with a learned potential, and not DFT (259 atoms): 16 s on one shared H100.", "single point with HSE06, 2 runs (259 atoms): 111 to 115 s each on one H200.", "relaxation with HSE06 (259 atoms): 29 s on one H200.", "relaxation with HSE06 (259 atoms): 1,774 s on 60 vCPUs (Intel Xeon).", "single point with HSE06 (259 atoms): 154 s on one H100.", "relaxation with HSE06 (259 atoms): 61 s on one H100.", "single point with LAK, 2 runs (259 atoms): 511 to 1,712 s each on 32 vCPUs (AMD EPYC, AMD EPYC 9755)."]}